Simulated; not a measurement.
{"formula": "Ba2InAl", "space_group": "Amm2", "property": "Bader charges", "method": {"name": "r²SCAN, with Bader's analysis of the density", "program": "our DFT code", "known_error": "In our tests on over 100 crystals, our DFT code's and VASP's mean charges of an element differed by 0.01 e in the median, and by about 0.3 e at most, in perchlorates, where our DFT code's match a calculation with all the electrons."}, "notes": ["Sites are numbered by element in the order of the structure's list, and are given only where an element's atoms differ by 0.05 e or more.", "A Bader charge is not an oxidation state: in a salt it's usually smaller, and in an alloy it also counts how the atoms share the space.", "Our own script averages the atoms' charges, and gives any maximum of the density on a bond between two like atoms of a non-metal or metalloid to those atoms.", "Electrons between the atoms, as in an electride, count as an atom's unless the density has a maximum there."], "structure": {"cell": {"a": 8.049, "b": 5.38, "c": 14.383}, "sites": [["Ba", "2a", 0, 0, 0], ["Ba", "2a", 0, 0, 0.2907], ["Ba", "2b", 0.5, 0, 0.1423], ["Ba", "2b", 0.5, 0, 0.4339], ["In", "4c", 0.3188, 0, 0.8004], ["Al", "4c", 0.164, 0, 0.6305]], "relaxed_in": "r²SCAN", "starting_structure": "a calculated one from the Alexandria database"}, "values": {"mean_charges_e": {"Ba": 1.09, "In": -1.3, "Al": -0.88}, "charges_of_unlike_sites_e": {"Ba1": 1.05, "Ba2": 1.13, "Ba3": 1.12, "Ba4": 1.06}, "mean_basin_volumes_Å3": {"Ba": 34.5, "In": 46.3, "Al": 40.3}}, "ground_state": {"method": "r²SCAN", "program": "our DFT code", "energy_above_hull_meV_per_atom": 94, "magnetic_order": "none"}, "run_times": {"this_property": ["Our DFT code, r²SCAN single point with Bader charges (8 atoms, 300 k-points): 47 s on 4 vCPUs (Intel Xeon)."]}}